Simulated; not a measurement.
{"formula": "Rb2NiP2", "space_group": "Cmcm", "property": "effective masses", "method": {"name": "r²SCAN+rVV10 without spin–orbit coupling or phonons, as the bare bands' conductivity masses, averaged over each edge's carriers at 300 K", "program": "The DFT code and BoltzTraP2 26.3.1", "known_error": "We have no test on the edges of a gap that may lie between d levels, whose masses depend strongly on the functional."}, "notes": ["A carrier's mass is the harmonic mean over directions.", "The distance to the next band is the least at one k-point, among the states within 0.1 eV of the edge.", "Values are capped at 50 mₑ. A heavier mass is only rough, and the interpolation's noise can make it far too light.", "Coordinates of k are in the reciprocal axes of the conventional cell."], "caution": "Some of these results are doubtful; see the notes after them.", "values": {"electron_mass_mₑ": 1.1, "electron_masses_by_direction_mₑ": {"along a": 0.66, "along c": 1.4, "along b": 2.0}, "electron_density_of_states_mass_mₑ": 2.7, "effective_density_of_conduction_states_at_300_K_per_cm3": 1.1e+20, "conduction_bottom_at": "near k = (0.58, 0.04, 0.3)", "distance_to_the_next_conduction_band_eV": 0.14, "hole_mass_mₑ": 1.5, "hole_masses_by_direction_mₑ": {"along c": 0.52, "along a": 43, "along b": "over 50"}, "hole_density_of_states_mass_mₑ": 5.2, "effective_density_of_valence_states_at_300_K_per_cm3": 3e+20, "valence_top_at": "Γ", "distance_to_the_next_valence_band_eV": 0.58}, "structure": {"cell": {"a": 6.61, "b": 13.91, "c": 5.695}, "sites": [["Rb", "4c", 0, 0.2131, 0.25], ["Rb", "4c", 0, 0.5896, 0.25], ["Ni", "4a", 0, 0, 0], ["P", "8g", 0.1646, 0.9042, 0.25]], "relaxed_in": "r²SCAN+rVV10", "starting_structure": "a calculated one from the Materials Project"}, "ground_state": {"method": "r²SCAN+rVV10", "program": "dft", "energy_above_hull_meV_per_atom": 0, "magnetic_order": "none"}, "notes_on_the_results": {"notes": ["Holes, whose edge lies at Γ: 0.52 mₑ along c, 43.2 along a and 210 along b, with a harmonic mean of 1.52. Their density-of-states mass, with all bands and valleys, is 5.25 mₑ. At the edge's own wavevector, the next band lies 0.94 eV lower. Among the states within 0.1 eV of the edge, that vertical distance falls to about 0.58 eV.", "The gap of these bands, 0.70 eV, is well under HSE06's with spin–orbit coupling, 1.86, but HSE06 can overstate the gaps of such compounds, so either may be the nearer.", "The remaining notes are on the crystal's structure and ground state.", "At its size, the gap in r²SCAN+rVV10 is typically 20 to 40% too narrow, by our tests, and can be under half the real one."]}, "run_times": {"this_property": ["r²SCAN+rVV10 single point with band energies, 6 runs (10 atoms, 96 k-points): from 6 s (bands at 50 k-points) to 16 s (bands at 320 k-points) on 16 vCPUs (AMD EPYC), summing to 55 s.", "r²SCAN+rVV10 single point with band energies (10 atoms, 96 k-points, bands at 1 k-point): 8 s on 4 vCPUs (AMD EPYC).", "BoltzTraP2, band interpolation and Boltzmann transport (10 atoms, 4 bands, 630 irreducible k-points): 19 s on 4 vCPUs (AMD EPYC).", "Together these used 16 vCPU-minutes."]}}